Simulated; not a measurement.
{"formula": "Cr5SnS8", "space_group": "Cm", "property": "orbital make-up of the electronic states", "method": {"name": "r²SCAN, with Löwdin's projections of the states", "program": "our DFT code", "known_error": "In our tests on 61 crystals, our DFT code and VASP agreed within 0.05 eV on a centre and 1 point on a share nine times in ten, but another choice of orbitals often changes a share by 10 to 60% of itself, and typically moves a centre by 0.1 eV, or by 0.3 for an early metal's d and 0.7 for a metal's p."}, "notes": ["Our DFT code projects the states on free atoms' orbitals, made orthogonal by Löwdin's method, and our own script averages over energy, so counts and shares are approximate.", "A shell's centre is the mean energy of the middle 80% of its filled states, over all its element's atoms, and its marks are the means around their 10% and 90% points. Its count includes its share of the bonds, so a formally empty shell has one too.", "Energies are from the Fermi level, and states are counted down to −17 eV. A shell may have gaps between its marks, so its centre is a mean and needn't be a level. Weight in a distant band can pull a mark far out, and the centre too.", "Densities of states are of both spins, and are converged to about 5%, except beside narrow peaks and in dips. Those at the Fermi level are averaged over about 0.1 eV, so beside a steep edge they take in its tail.", "The rest of the states lies in shells that aren't named, such as most elements' outer s, or in no orbital, as between the atoms. Most metals' empty p shells aren't projected on, so their neighbours' counts and shares take in part of that weight.", "These states are calculated without spin–orbit coupling, which would split Sn 5p.", "The remaining notes are on the crystal's structure and ground state.", "Without a U, r²SCAN can turn an insulating sulfide or selenide with moments into a metal, as r²SCAN did GaV₄S₈ in our tests, though most such metals had no gap in HSE06 either.", "r²SCAN can give a metal moments that are too large, or that the real one lacks, and can choose the wrong order.", "r²SCAN's large moments on Cr made several metals' volumes over 5% too large in our tests."], "caution": "The crystal's structure or ground state is in some doubt; see the notes after the results.", "values": {"filled_shells": {"Cr 3d": {"electrons_per_atom": 4.7, "centre_eV": -3.16, "lower_mark_eV": -6.5, "upper_mark_eV": -1.6}, "Sn 5s": {"electrons_per_atom": 1.9, "centre_eV": -6.72, "lower_mark_eV": -8.9, "upper_mark_eV": -3.1}, "Sn 5p": {"electrons_per_atom": 1.6, "centre_eV": null, "lower_mark_eV": null, "upper_mark_eV": -0.4}, "S 3p": {"electrons_per_atom": 4.7, "centre_eV": -4.13, "lower_mark_eV": -6.3, "upper_mark_eV": -1.9}}, "states_at_the_fermi_level_per_eV_per_atom": 0.18, "mean_states_per_eV_per_atom_in_ranges_from_the_fermi_level": {"−1.5 to 0 eV": 0.2, "−0.3 to 0 eV": 0.13, "0 to 0.3 eV": 0.21, "0 to 1.5 eV": 0.6}, "shares_at_the_fermi_level_percent": {"Cr 3d": 53, "S 3p": 21, "Sn 5p": 16, "Sn 5s": 1, "the rest": 9}, "states_at_the_fermi_level_per_eV_per_atom_of_its_element": {"Cr 3d": 0.27, "Sn 5s": 0.023, "Sn 5p": 0.41, "S 3p": 0.065}}, "structure": {"cell": {"a": 18.052, "b": 3.441, "c": 8.627, "beta": 103.57}, "sites": [["Cr", "2a", 0, 0, 0], ["Cr", "2a", 0.0446, 0, 0.3518], ["Cr", "2a", 0.3469, 0, 0.021], ["Cr", "2a", 0.635, 0, 0.6857], ["Cr", "2a", 0.6843, 0, 0.0437], ["Sn", "2a", 0.8113, 0, 0.5737], ["S", "2a", 0.1044, 0, 0.8625], ["S", "2a", 0.1701, 0, 0.5238], ["S", "2a", 0.2568, 0, 0.1879], ["S", "2a", 0.4308, 0, 0.8433], ["S", "2a", 0.5138, 0, 0.5101], ["S", "2a", 0.5788, 0, 0.1702], ["S", "2a", 0.7713, 0, 0.8582], ["S", "2a", 0.9175, 0, 0.1778]], "relaxed_in": "r²SCAN", "starting_structure": "a calculated one from the Alexandria database"}, "ground_state": {"method": "r²SCAN", "program": "our DFT code", "energy_above_hull_meV_per_atom": 53, "magnetic_order": "antiferromagnetic", "kind_of_order_is_decided_in_this_method": false}, "notes_on_the_results": {"notes": ["Part of Sn 5p lies far down, among the s bands, which pull its lower mark down to −11.7 eV, and can pull its centre too, which comes out at −4.11 eV, so neither is given as a value.", "Within 1.5 eV of the Fermi level the density of states, per eV and atom and averaged over about 0.1 eV, is highest (1.04) at +1.45 eV. Unaveraged, it is under 0.002, as in a gap or a very light band, from about −1.03 to −0.73 eV.", "The remaining notes are on the crystal's structure and ground state.", "The magnetic order is undecided, since the lowest states are too close to rank with confidence.", "The ground state's Fermi level lies about 0.7 eV above a gap of about 0.4 eV, with 2 electrons between them for every 28 atoms."]}, "run_times": {"this_property": ["Our DFT code, r²SCAN single point with density of states (28 atoms, 11×11×11 k-mesh, 19×19×19 k-mesh for the density of states, spin-polarised): 63 min on 32 vCPUs (AMD EPYC)."]}}